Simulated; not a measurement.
{"formula": "Yb3Cu6Sn5", "space_group": "Immm", "property": "orbital make-up of the electronic states", "method": {"name": "r²SCAN, with Löwdin's projections of the states", "program": "our DFT code", "known_error": "In our tests on 61 crystals, our DFT code and VASP agreed within 0.05 eV on a centre and 1 point on a share nine times in ten, but another choice of orbitals often changes a share by 10 to 60% of itself, and typically moves a centre by 0.1 eV, or by 0.3 for an early metal's d and 0.7 for a metal's p."}, "notes": ["Our DFT code projects the states on free atoms' orbitals, made orthogonal by Löwdin's method, and our own script averages over energy, so counts and shares are approximate.", "A shell's centre is the mean energy of the middle 80% of its filled states, over all its element's atoms, and its marks are the means around their 10% and 90% points. Its count includes its share of the bonds, so a formally empty shell has one too.", "Energies are from the Fermi level, and states are counted down to −12 eV, or −17 for Yb 5d, Sn 5s and Sn 5p. A shell may have gaps between its marks, so its centre is a mean and needn't be a level. Weight in a distant band can pull a mark far out, and the centre too.", "Densities of states are of both spins, and are converged to about 5%, except beside narrow peaks and in dips. Those at the Fermi level are averaged over about 0.1 eV, so beside a steep edge they take in its tail.", "The rest of the states lies in shells that aren't named, such as most elements' outer s, or in no orbital, as between the atoms. Most metals' empty p shells aren't projected on, so their neighbours' counts and shares take in part of that weight.", "The d shell of Yb is wide enough to take in part of the neighbours' states, so its weight in the filled states and at the Fermi level can be too high.", "These states are calculated without spin–orbit coupling, which would split Sn 5p and Yb 4f.", "The remaining notes are on the crystal's structure and ground state.", "r²SCAN binds trivalent Yb too weakly, by about 0.6 eV for each Yb atom beyond its usual error, and divalent YbCl₂ by 0.4, in our tests against measurement. It also puts Yb's filled 4f levels too high, which narrows the gap of a compound of divalent Yb or closes it."], "caution": "The crystal's structure or ground state is in some doubt; see the notes after the results.", "structure": {"cell": {"a": 4.332, "b": 9.879, "c": 12.651}, "sites": [["Yb", "2a", 0, 0, 0], ["Yb", "4i", 0, 0, 0.3084], ["Cu", "4h", 0, 0.1916, 0.5], ["Cu", "8l", 0, 0.2829, 0.12], ["Sn", "2d", 0.5, 0, 0.5], ["Sn", "8l", 0, 0.3475, 0.3311]], "relaxed_in": "r²SCAN", "starting_structure": "a measured one from the Crystallography Open Database"}, "values": {"filled_shells": {"Yb 5d": {"electrons_per_atom": 2.0, "centre_eV": -3.69, "lower_mark_eV": -8.6, "upper_mark_eV": -0.4}, "Yb 4f": {"electrons_per_atom": 13.7, "centre_eV": -0.29, "lower_mark_eV": -0.4, "upper_mark_eV": -0.2}, "Cu 3d": {"electrons_per_atom": 9.7, "centre_eV": -3.27, "lower_mark_eV": -4.1, "upper_mark_eV": -2.3}, "Sn 5s": {"electrons_per_atom": 1.3, "centre_eV": -7.78, "lower_mark_eV": -9.7, "upper_mark_eV": -2.6}, "Sn 5p": {"electrons_per_atom": 3.0, "centre_eV": -2.98, "lower_mark_eV": -5.9, "upper_mark_eV": -0.6}}, "states_at_the_fermi_level_per_eV_per_atom": 0.66, "mean_states_per_eV_per_atom_in_ranges_from_the_fermi_level": {"−1.5 to 0 eV": 2.39, "−0.3 to 0 eV": 6.02, "0 to 0.3 eV": 0.4, "0 to 1.5 eV": 0.33}, "shares_at_the_fermi_level_percent": {"Yb 4f": 50, "Sn 5p": 22, "Yb 5d": 14, "Cu 3d": 7, "Sn 5s": 2, "the rest": 5}, "states_at_the_fermi_level_per_eV_per_atom_of_its_element": {"Yb 5d": 0.43, "Yb 4f": 1.55, "Cu 3d": 0.1, "Sn 5s": 0.036, "Sn 5p": 0.4}}, "ground_state": {"method": "r²SCAN", "program": "our DFT code", "energy_above_hull_meV_per_atom": 2, "magnetic_order": "none"}, "notes_on_the_results": {"notes": ["Within 1.5 eV of the Fermi level the density of states, per eV and atom and averaged over about 0.1 eV, is highest (11.39) at −0.30 eV. It stays above half of that from −0.42 to −0.18 eV. Within 1.5 eV of the Fermi level it is lowest (0.28) at +0.75 eV.", "The remaining notes are on the crystal's structure and ground state.", "Spin–orbit coupling takes the ground state's density of states at the Fermi level from 0.66 to 1.49 per eV per atom. So large a change may come from a sharp peak, and is then unreliable."]}, "run_times": {"this_property": ["Our DFT code, r²SCAN single point with density of states (14 atoms, 9×9×9 k-mesh, 17×17×17 k-mesh for the density of states): 3.3 min on 16 vCPUs (AMD EPYC)."]}}